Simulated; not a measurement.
{"material": "amorphous Er₂Ti₂O₇ on GaN", "family": "amorphous insulators on GaN and silicon carbide", "design": {"channel": "GaN", "host": "Ti", "guest": "Er", "share": 0.5, "nitrogen": 0}, "what": "one periodic stack of amorphous Er₂Ti₂O₇ and GaN(0001), with two interfaces", "formula": "Er20Ga120Ti20H18N120O79", "method": "Quenched from the melt with the learned potential PET-MAD, and partly relaxed in r²SCAN (our DFT code) with the channel's inner planes held. The barriers use this stack's line-up, HSE06 edges for the channel, and dielectric-dependent PBE0 edges for the vibrating glass. The channel is two mirrored halves, whose backs are capped with hydrogen and face each other across a gap.", "check_against_measurements": {"summary": "Barriers for holes were compared with 18 photoemission values from three groups, mostly of simple oxides on GaN. A change of insulator within one group's values was 0.63 eV off, against 1.03 eV for predicting no change, but among the metal oxides alone it was hardly better than predicting no change. Barriers for electrons failed the same check (1.6 eV off, no better than no change), and oxynitrides, the interface's own dipole and the other properties are unchecked.", "properties": {"barrier for holes": {"bar": "missed, with an error in a change of 0.63 eV, where 0.5 was allowed and predicting no change gives 1.03", "least_change_taken_as_resolved": "0.65 eV"}}, "failed": {"barrier for electrons": "an error in a change of 1.63 eV, against a bar of 0.50 and 1.60 for predicting no change"}}, "known_limit": "Against 12 measured cases on GaN and SiC, ten of this method's conduction edges were within about 0.8 eV, as often high as low. MgO's was about 3 eV too low, and that of an oxide of Al and Ti 1.5 eV too high. So a change in the barrier for electrons between insulators was no better than predicting none. Where our DFT code holds a lanthanide's 4f shell in the core, it uses pslibrary's PAW files with an added f projector. That projector was set by agreement with VASP, so a repeat in VASP isn't wholly independent.", "caveats": ["The learned potential treated Er as Y. DFT has Er with its 4f shell in the core, so the edges leave out any 4f levels.", "By our own rule, a cell is partly crystallised if its cations' strongest Bragg peak is over half a perfect crystal's. Glassy ones have 0.15 to 0.4 of it, and some lie between.", "The hybrid's gaps of these glasses can miss those of real films by about 2 eV either way. Silica's is 9.9 eV against a measured 8.9 (Afanas'ev and Stesmans, 2000), and MgO's barriers on GaN are 2.3 eV for holes and 0.1 for electrons, against a measured 1.2 and 2.8 (Supardan and colleagues, 2019)."], "against_photoemission": "This very pair wasn't compared. In the check's TiO₂ on GaN, the insulator's conduction edge over the channel's valence edge is 0.53 eV above one group's measured value, and the barrier for holes is 0.34 eV above one group's measured value. This design may miss by another amount.", "quench_ps": 13.8, "partly_crystallised": false, "strongest_bragg_peak_of_the_cations": 0.322, "barriers_ev": {"electrons": 0.89, "holes": 1.32}, "r2scan_gap_at_one_k_point_ev": 2.346, "largest_force_left_ev_angstrom": 0.517, "structure_from_learned_potential": {"lattice_angstrom": [[9.567, 5.524, 0.0], [-9.567, 5.524, 0.0], [0.0, 0.0, 45.75]], "sites_fractional": [["Ga", 0.9975, 0.498, 0.6134], ["Ga", 0.1641, 0.8329, 0.6126], ["Ga", 0.9938, 0.9964, 0.6102], ["Ga", 0.1618, 0.3297, 0.6145], ["Ga", 0.3309, 0.6681, 0.615], ["Ga", 0.3311, 0.1665, 0.6131], ["Ga", 0.4966, 0.4971, 0.6128], ["Ga", 0.6609, 0.8301, 0.612], ["Ga", 0.5012, 0.0054, 0.6163], ["Ga", 0.6655, 0.3357, 0.6115], ["Ga", 0.833, 0.6675, 0.6125], ["Ga", 0.8285, 0.1604, 0.613], ["N", 0.1637, 0.6644, 0.5996], ["N", 0.3333, 0.9978, 0.5999], ["N", 0.1617, 0.1655, 0.5988], ["N", 0.3289, 0.4996, 0.6001], ["N", 0.4956, 0.8361, 0.6004], ["N", 0.4981, 0.3323, 0.5984], ["N", 0.6651, 0.6648, 0.5991], ["N", 0.8278, 0.9969, 0.5976], ["N", 0.6649, 0.1666, 0.5998], ["N", 0.8336, 0.5007, 0.5988], ["N", 0.9988, 0.832, 0.5982], ["N", 0.9948, 0.3306, 0.6], ["Ga", 0.1667, 0.6662, 0.5569], ["Ga", 0.3341, 0.9997, 0.5571], ["Ga", 0.1665, 0.1672, 0.5564], ["Ga", 0.3325, 0.5001, 0.5572], ["Ga", 0.4988, 0.8341, 0.5573], ["Ga", 0.4995, 0.3332, 0.5562], ["Ga", 0.6665, 0.6664, 0.5565], ["Ga", 0.8324, 0.9998, 0.5557], ["Ga", 0.6659, 0.1658, 0.5568], ["Ga", 0.8338, 0.5002, 0.5563], ["Ga", 0.0001, 0.8329, 0.5559], ["Ga", 0.9996, 0.333, 0.557], ["N", 0.0, 0.5, 0.5425], ["N", 0.1667, 0.8333, 0.5425], ["N", 0.0, 0.0, 0.5425], ["N", 0.1667, 0.3333, 0.5425], ["N", 0.3333, 0.6667, 0.5425], ["N", 0.3333, 0.1667, 0.5425], ["N", 0.5, 0.5, 0.5425], ["N", 0.6667, 0.8333, 0.5425], ["N", 0.5, 0.0, 0.5425], ["N", 0.6667, 0.3333, 0.5425], ["N", 0.8333, 0.6667, 0.5425], ["N", 0.8333, 0.1667, 0.5425], ["Ga", 0.0, 0.5, 0.4997], ["Ga", 0.1667, 0.8333, 0.4997], ["Ga", 0.0, 0.0, 0.4997], ["Ga", 0.1667, 0.3333, 0.4997], ["Ga", 0.3333, 0.6667, 0.4997], ["Ga", 0.3333, 0.1667, 0.4997], ["Ga", 0.5, 0.5, 0.4997], ["Ga", 0.6667, 0.8333, 0.4997], ["Ga", 0.5, 0.0, 0.4997], ["Ga", 0.6667, 0.3333, 0.4997], ["Ga", 0.8333, 0.6667, 0.4997], ["Ga", 0.8333, 0.1667, 0.4997], ["N", 0.1667, 0.6667, 0.4858], ["N", 0.3333, 1.0, 0.4858], ["N", 0.1667, 0.1667, 0.4858], ["N", 0.3333, 0.5, 0.4858], ["N", 0.5, 0.8333, 0.4858], ["N", 0.5, 0.3333, 0.4858], ["N", 0.6667, 0.6667, 0.4858], ["N", 0.8333, 1.0, 0.4858], ["N", 0.6667, 0.1667, 0.4858], ["N", 0.8333, 0.5, 0.4858], ["N", 0.0, 0.8333, 0.4858], ["N", 1.0, 0.3333, 0.4858], ["Ga", 0.1667, 0.6667, 0.443], ["Ga", 0.3333, 1.0, 0.443], ["Ga", 0.1667, 0.1667, 0.443], ["Ga", 0.3333, 0.5, 0.443], ["Ga", 0.5, 0.8333, 0.443], ["Ga", 0.5, 0.3333, 0.443], ["Ga", 0.6667, 0.6667, 0.443], ["Ga", 0.8333, 1.0, 0.443], ["Ga", 0.6667, 0.1667, 0.443], ["Ga", 0.8333, 0.5, 0.443], ["Ga", 0.0, 0.8333, 0.443], ["Ga", 1.0, 0.3333, 0.443], ["N", 0.0, 0.5, 0.429], ["N", 0.1667, 0.8333, 0.429], ["N", 0.0, 0.0, 0.429], ["N", 0.1667, 0.3333, 0.429], ["N", 0.3333, 0.6667, 0.429], ["N", 0.3333, 0.1667, 0.429], ["N", 0.5, 0.5, 0.429], ["N", 0.6667, 0.8333, 0.429], ["N", 0.5, 0.0, 0.429], ["N", 0.6667, 0.3333, 0.429], ["N", 0.8333, 0.6667, 0.429], ["N", 0.8333, 0.1667, 0.429], ["Ga", 0.0, 0.5, 0.3862], ["Ga", 0.1667, 0.8333, 0.3862], ["Ga", 0.0, 0.0, 0.3862], ["Ga", 0.1667, 0.3333, 0.3862], ["Ga", 0.3333, 0.6667, 0.3862], ["Ga", 0.3333, 0.1667, 0.3862], ["Ga", 0.5, 0.5, 0.3862], ["Ga", 0.6667, 0.8333, 0.3862], ["Ga", 0.5, 0.0, 0.3862], ["Ga", 0.6667, 0.3333, 0.3862], ["Ga", 0.8333, 0.6667, 0.3862], ["Ga", 0.8333, 0.1667, 0.3862], ["N", 0.1667, 0.6667, 0.3722], ["N", 0.3333, 1.0, 0.3722], ["N", 0.1667, 0.1667, 0.3722], ["N", 0.3333, 0.5, 0.3722], ["N", 0.5, 0.8333, 0.3722], ["N", 0.5, 0.3333, 0.3722], ["N", 0.6667, 0.6667, 0.3722], ["N", 0.8333, 1.0, 0.3722], ["N", 0.6667, 0.1667, 0.3722], ["N", 0.8333, 0.5, 0.3722], ["N", 0.0, 0.8333, 0.3722], ["N", 1.0, 0.3333, 0.3722], ["H", 0.3333, 1.0, 0.3499], ["H", 0.1667, 0.1667, 0.3499], ["H", 0.3333, 0.5, 0.3499], ["H", 0.5, 0.8333, 0.3499], ["H", 0.6667, 0.6667, 0.3499], ["H", 0.6667, 0.1667, 0.3499], ["H", 0.8333, 0.5, 0.3499], ["H", 0.0, 0.8333, 0.3499], ["H", 1.0, 0.3333, 0.3499], ["Ga", 0.0059, 0.503, 0.0009], ["Ga", 0.1621, 0.834, 0.9981], ["Ga", 0.9953, 0.0004, 0.9958], ["Ga", 0.1672, 0.3337, 0.0013], ["Ga", 0.3333, 0.6688, 0.0023], ["Ga", 0.3353, 0.1685, 0.9994], ["Ga", 0.4952, 0.4941, 0.0032], ["Ga", 0.6629, 0.8247, 0.0026], ["Ga", 0.5065, 0.0071, 0.9997], ["Ga", 0.672, 0.3381, 0.9981], ["Ga", 0.8277, 0.664, 0.9995], ["Ga", 0.8404, 0.1728, 0.0006], ["N", 0.1673, 0.6729, 0.0147], ["N", 0.3341, 0.0, 0.0124], ["N", 0.1645, 0.1636, 0.013], ["N", 0.3307, 0.5006, 0.0156], ["N", 0.5009, 0.8374, 0.0144], ["N", 0.5028, 0.3297, 0.0146], ["N", 0.6631, 0.6606, 0.0159], ["N", 0.8312, 0.9987, 0.0134], ["N", 0.6718, 0.1715, 0.0135], ["N", 0.8374, 0.5021, 0.0138], ["N", 0.996, 0.8349, 0.0122], ["N", 0.0034, 0.3361, 0.0152], ["Ga", 0.1663, 0.6679, 0.0569], ["Ga", 0.3332, 0.9997, 0.0558], ["Ga", 0.1659, 0.1654, 0.056], ["Ga", 0.3327, 0.4999, 0.0576], ["Ga", 0.5002, 0.8344, 0.057], ["Ga", 0.5008, 0.332, 0.0568], ["Ga", 0.6669, 0.6658, 0.0577], ["Ga", 0.8342, 0.0002, 0.0563], ["Ga", 0.6675, 0.1678, 0.0563], ["Ga", 0.8335, 0.5001, 0.0563], ["Ga", 0.9995, 0.834, 0.0555], ["Ga", 0.0005, 0.3339, 0.0573], ["N", 0.0, 0.5, 0.0708], ["N", 0.1667, 0.8333, 0.0708], ["N", 0.0, 0.0, 0.0708], ["N", 0.1667, 0.3333, 0.0708], ["N", 0.3333, 0.6667, 0.0708], ["N", 0.3333, 0.1667, 0.0708], ["N", 0.5, 0.5, 0.0708], ["N", 0.6667, 0.8333, 0.0708], ["N", 0.5, 0.0, 0.0708], ["N", 0.6667, 0.3333, 0.0708], ["N", 0.8333, 0.6667, 0.0708], ["N", 0.8333, 0.1667, 0.0708], ["Ga", 0.0, 0.5, 0.1135], ["Ga", 0.1667, 0.8333, 0.1135], ["Ga", 0.0, 0.0, 0.1135], ["Ga", 0.1667, 0.3333, 0.1135], ["Ga", 0.3333, 0.6667, 0.1135], ["Ga", 0.3333, 0.1667, 0.1135], ["Ga", 0.5, 0.5, 0.1135], ["Ga", 0.6667, 0.8333, 0.1135], ["Ga", 0.5, 0.0, 0.1135], ["Ga", 0.6667, 0.3333, 0.1135], ["Ga", 0.8333, 0.6667, 0.1135], ["Ga", 0.8333, 0.1667, 0.1135], ["N", 0.1667, 0.6667, 0.1275], ["N", 0.3333, 1.0, 0.1275], ["N", 0.1667, 0.1667, 0.1275], ["N", 0.3333, 0.5, 0.1275], ["N", 0.5, 0.8333, 0.1275], ["N", 0.5, 0.3333, 0.1275], ["N", 0.6667, 0.6667, 0.1275], ["N", 0.8333, 1.0, 0.1275], ["N", 0.6667, 0.1667, 0.1275], ["N", 0.8333, 0.5, 0.1275], ["N", 0.0, 0.8333, 0.1275], ["N", 1.0, 0.3333, 0.1275], ["Ga", 0.1667, 0.6667, 0.1703], ["Ga", 0.3333, 1.0, 0.1703], ["Ga", 0.1667, 0.1667, 0.1703], ["Ga", 0.3333, 0.5, 0.1703], ["Ga", 0.5, 0.8333, 0.1703], ["Ga", 0.5, 0.3333, 0.1703], ["Ga", 0.6667, 0.6667, 0.1703], ["Ga", 0.8333, 1.0, 0.1703], ["Ga", 0.6667, 0.1667, 0.1703], ["Ga", 0.8333, 0.5, 0.1703], ["Ga", 0.0, 0.8333, 0.1703], ["Ga", 1.0, 0.3333, 0.1703], ["N", 0.0, 0.5, 0.1843], ["N", 0.1667, 0.8333, 0.1843], ["N", 0.0, 0.0, 0.1843], ["N", 0.1667, 0.3333, 0.1843], ["N", 0.3333, 0.6667, 0.1843], ["N", 0.3333, 0.1667, 0.1843], ["N", 0.5, 0.5, 0.1843], ["N", 0.6667, 0.8333, 0.1843], ["N", 0.5, 0.0, 0.1843], ["N", 0.6667, 0.3333, 0.1843], ["N", 0.8333, 0.6667, 0.1843], ["N", 0.8333, 0.1667, 0.1843], ["Ga", 0.0, 0.5, 0.2271], ["Ga", 0.1667, 0.8333, 0.2271], ["Ga", 0.0, 0.0, 0.2271], ["Ga", 0.1667, 0.3333, 0.2271], ["Ga", 0.3333, 0.6667, 0.2271], ["Ga", 0.3333, 0.1667, 0.2271], ["Ga", 0.5, 0.5, 0.2271], ["Ga", 0.6667, 0.8333, 0.2271], ["Ga", 0.5, 0.0, 0.2271], ["Ga", 0.6667, 0.3333, 0.2271], ["Ga", 0.8333, 0.6667, 0.2271], ["Ga", 0.8333, 0.1667, 0.2271], ["N", 0.1667, 0.6667, 0.2411], ["N", 0.3333, 1.0, 0.2411], ["N", 0.1667, 0.1667, 0.2411], ["N", 0.3333, 0.5, 0.2411], ["N", 0.5, 0.8333, 0.2411], ["N", 0.5, 0.3333, 0.2411], ["N", 0.6667, 0.6667, 0.2411], ["N", 0.8333, 1.0, 0.2411], ["N", 0.6667, 0.1667, 0.2411], ["N", 0.8333, 0.5, 0.2411], ["N", 0.0, 0.8333, 0.2411], ["N", 1.0, 0.3333, 0.2411], ["H", 0.3333, 1.0, 0.2634], ["H", 0.1667, 0.1667, 0.2634], ["H", 0.3333, 0.5, 0.2634], ["H", 0.5, 0.8333, 0.2634], ["H", 0.6667, 0.6667, 0.2634], ["H", 0.6667, 0.1667, 0.2634], ["H", 0.8333, 0.5, 0.2634], ["H", 0.0, 0.8333, 0.2634], ["H", 1.0, 0.3333, 0.2634], ["O", 0.1517, 0.4267, 0.7145], ["Ti", 0.8166, 0.9689, 0.671], ["O", 0.5935, 0.4832, 0.7549], ["O", 0.6464, 0.7932, 0.9627], ["O", 0.07, 0.3151, 0.8349], ["O", 0.3493, 0.8297, 0.8619], ["O", 0.2058, 0.6554, 0.9117], ["O", 0.5181, 0.5961, 0.7077], ["O", 0.2784, 0.27, 0.7064], ["O", 0.1597, 0.845, 0.9571], ["O", 0.7615, 0.2662, 0.7035], ["O", 0.1546, 0.8884, 0.8692], ["O", 0.5711, 0.8696, 0.83], ["Er", 0.6993, 0.9805, 0.9417], ["O", 0.8887, 0.7778, 0.7594], ["Ti", 0.3204, 0.319, 0.9385], ["O", 0.324, 0.3643, 0.8102], ["O", 0.8207, 0.1326, 0.6536], ["Er", 0.6988, 0.3522, 0.7506], ["O", 0.3295, 0.6778, 0.6556], ["O", 0.3403, 0.5074, 0.92], ["Ti", 0.1913, 0.521, 0.9378], ["O", 0.0479, 0.3628, 0.9131], ["O", 0.5155, 0.0369, 0.6585], ["Ti", 0.4824, 0.4135, 0.8724], ["Ti", 0.3944, 0.8537, 0.8185], ["Er", 0.9678, 0.3034, 0.684], ["O", 0.6944, 0.3499, 0.9582], ["O", 0.8475, 0.6587, 0.6532], ["O", 0.4608, 0.4643, 0.9642], ["O", 0.5567, 0.3229, 0.704], ["Er", 0.6123, 0.6178, 0.9356], ["Er", 0.6059, 0.2474, 0.8342], ["O", 0.8678, 0.6082, 0.709], ["Er", 0.2726, 0.6422, 0.7611], ["O", 0.6309, 0.7424, 0.7629], ["O", 0.4825, 0.3646, 0.9123], ["Ti", 0.9971, 0.6538, 0.6725], ["O", 0.4356, 0.8747, 0.7778], ["Er", 0.6618, 0.5503, 0.6839], ["O", 0.8688, 0.1771, 0.9605], ["Ti", 0.3567, 0.027, 0.8701], ["O", 0.0505, 0.9216, 0.7188], ["Er", 0.0883, 0.9377, 0.9225], ["O", 0.4023, 0.2115, 0.8617], ["O", 0.959, 0.1079, 0.6999], ["Ti", 0.005, 0.6026, 0.7973], ["Er", 0.9571, 0.377, 0.8708], ["O", 0.3053, 0.2135, 0.7573], ["Ti", 0.7256, 0.6412, 0.7742], ["O", 0.7988, 0.8855, 0.8509], ["Ti", 0.1449, 0.7237, 0.8548], ["O", 0.3279, 0.6324, 0.8082], ["O", 0.7211, 0.1934, 0.7786], ["Ti", 0.1945, 0.3163, 0.7387], ["O", 0.3209, 0.4644, 0.7591], ["O", 0.4086, 0.7594, 0.7206], ["O", 0.9826, 0.0091, 0.955], ["O", 0.034, 0.5086, 0.961], ["Er", 0.3349, 0.848, 0.6833], ["O", 0.1858, 0.7632, 0.8161], ["O", 0.3338, 0.0221, 0.9106], ["O", 0.6728, 0.9791, 0.7364], ["Ti", 0.3888, 0.1898, 0.7227], ["Er", 0.3879, 0.6587, 0.8835], ["O", 0.1438, 0.8116, 0.6533], ["Er", 0.6875, 0.0084, 0.8699], ["O", 0.3161, 0.1554, 0.6515], ["O", 0.1263, 0.7188, 0.7045], ["O", 0.3214, 0.6717, 0.9625], ["O", 0.6782, 0.3472, 0.6523], ["O", 0.3173, 0.0365, 0.7024], ["Er", 0.9218, 0.2238, 0.7993], ["O", 0.6382, 0.4493, 0.8532], ["O", 0.3394, 0.1871, 0.9588], ["Ti", 0.0119, 0.753, 0.732], ["O", 0.3602, 0.4734, 0.8594], ["Er", 0.3436, 0.8523, 0.9357], ["O", 0.8526, 0.087, 0.9054], ["O", 0.5965, 0.6164, 0.8865], ["O", 0.514, 0.1334, 0.7422], ["O", 0.0335, 0.204, 0.7589], ["Ti", 0.718, 0.8494, 0.8157], ["Er", 0.1459, 0.0768, 0.6795], ["Ti", 0.5808, 0.7641, 0.7254], ["O", 0.532, 0.0232, 0.9581], ["O", 0.4317, 0.0288, 0.8259], ["Er", 0.799, 0.6766, 0.8631], ["O", 0.1468, 0.3291, 0.6547], ["Er", 0.8832, 0.5345, 0.9343], ["O", 0.7894, 0.3798, 0.8997], ["Ti", 0.2461, 0.4612, 0.8284], ["O", 0.9937, 0.5022, 0.6558], ["O", 0.0425, 0.469, 0.79], ["Ti", 0.6149, 0.2159, 0.6792], ["Ti", 0.0056, 0.1951, 0.9313], ["O", 0.1685, 0.336, 0.9601], ["O", 0.6652, 0.8388, 0.6519], ["O", 0.5575, 0.106, 0.879], ["Ti", 0.4248, 0.3607, 0.7805], ["O", 0.8292, 0.9929, 0.7924], ["O", 0.9598, 0.9689, 0.6505], ["Ti", 0.583, 0.0337, 0.7602], ["O", 0.1608, 0.1818, 0.9161], ["O", 0.4968, 0.4983, 0.6525], ["Er", 0.3297, 0.5007, 0.6786], ["O", 0.8278, 0.5325, 0.7817], ["O", 0.9542, 0.5992, 0.8411], ["Er", 0.5709, 0.2246, 0.9222], ["O", 0.7529, 0.8405, 0.7047], ["O", 0.5445, 0.8604, 0.9067], ["O", 0.912, 0.7242, 0.9047], ["O", 0.1705, 0.5618, 0.8583], ["O", 0.5426, 0.3034, 0.7933], ["O", 0.7937, 0.6383, 0.9601], ["Er", 0.8938, 0.9802, 0.7424], ["O", 0.7898, 0.2104, 0.8417], ["O", 0.7159, 0.6777, 0.8131], ["O", 0.0997, 0.7057, 0.7627]]}, "structure_after_r2scan": {"lattice_angstrom": [[9.567, 5.524, 0.0], [-9.567, 5.524, 0.0], [0.0, 0.0, 45.75]], "sites_fractional": [["Ga", 0.9976, 0.4985, 0.6138], ["Ga", 0.1642, 0.8327, 0.6127], ["Ga", 0.996, 0.9982, 0.6113], ["Ga", 0.164, 0.332, 0.6156], ["Ga", 0.3309, 0.669, 0.6155], ["Ga", 0.3297, 0.1661, 0.6142], ["Ga", 0.4954, 0.4981, 0.6132], ["Ga", 0.6622, 0.8322, 0.6122], ["Ga", 0.5011, 0.0052, 0.6169], ["Ga", 0.6648, 0.3355, 0.6118], ["Ga", 0.8323, 0.6674, 0.6126], ["Ga", 0.8304, 0.1622, 0.6135], ["N", 0.1636, 0.6643, 0.5998], ["N", 0.3337, 0.9986, 0.6004], ["N", 0.1625, 0.1674, 0.5994], ["N", 0.3288, 0.5009, 0.6003], ["N", 0.4959, 0.8367, 0.6006], ["N", 0.4972, 0.3324, 0.599], ["N", 0.6647, 0.6657, 0.5994], ["N", 0.83, 0.9987, 0.5981], ["N", 0.6652, 0.1669, 0.6004], ["N", 0.8332, 0.5004, 0.5991], ["N", 0.9986, 0.8328, 0.5987], ["N", 0.9968, 0.3319, 0.6006], ["Ga", 0.1667, 0.6661, 0.557], ["Ga", 0.3342, 0.0, 0.5574], ["Ga", 0.1665, 0.1676, 0.5569], ["Ga", 0.3322, 0.5002, 0.5574], ["Ga", 0.4986, 0.8341, 0.5574], ["Ga", 0.4992, 0.3331, 0.5566], ["Ga", 0.6664, 0.6665, 0.5566], ["Ga", 0.833, 0.0001, 0.556], ["Ga", 0.666, 0.1657, 0.5571], ["Ga", 0.8338, 0.5002, 0.5564], ["Ga", 0.0001, 0.8333, 0.5562], ["Ga", 0.0001, 0.3332, 0.5573], ["N", 0.0, 0.5, 0.5425], ["N", 0.1667, 0.8333, 0.5425], ["N", 0.0, 0.0, 0.5425], ["N", 0.1667, 0.3333, 0.5425], ["N", 0.3333, 0.6667, 0.5425], ["N", 0.3333, 0.1667, 0.5425], ["N", 0.5, 0.5, 0.5425], ["N", 0.6667, 0.8333, 0.5425], ["N", 0.5, 0.0, 0.5425], ["N", 0.6667, 0.3333, 0.5425], ["N", 0.8333, 0.6667, 0.5425], ["N", 0.8333, 0.1667, 0.5425], ["Ga", 0.0, 0.5, 0.4997], ["Ga", 0.1667, 0.8333, 0.4997], ["Ga", 0.0, 0.0, 0.4997], ["Ga", 0.1667, 0.3333, 0.4997], ["Ga", 0.3333, 0.6667, 0.4997], ["Ga", 0.3333, 0.1667, 0.4997], ["Ga", 0.5, 0.5, 0.4997], ["Ga", 0.6667, 0.8333, 0.4997], ["Ga", 0.5, 0.0, 0.4997], ["Ga", 0.6667, 0.3333, 0.4997], ["Ga", 0.8333, 0.6667, 0.4997], ["Ga", 0.8333, 0.1667, 0.4997], ["N", 0.1667, 0.6667, 0.4858], ["N", 0.3333, 1.0, 0.4858], ["N", 0.1667, 0.1667, 0.4858], ["N", 0.3333, 0.5, 0.4858], ["N", 0.5, 0.8333, 0.4858], ["N", 0.5, 0.3333, 0.4858], ["N", 0.6667, 0.6667, 0.4858], ["N", 0.8333, 1.0, 0.4858], ["N", 0.6667, 0.1667, 0.4858], ["N", 0.8333, 0.5, 0.4858], ["N", 0.0, 0.8333, 0.4858], ["N", 1.0, 0.3333, 0.4858], ["Ga", 0.1667, 0.6667, 0.443], ["Ga", 0.3333, 1.0, 0.443], ["Ga", 0.1667, 0.1667, 0.443], ["Ga", 0.3333, 0.5, 0.443], ["Ga", 0.5, 0.8333, 0.443], ["Ga", 0.5, 0.3333, 0.443], ["Ga", 0.6667, 0.6667, 0.443], ["Ga", 0.8333, 1.0, 0.443], ["Ga", 0.6667, 0.1667, 0.443], ["Ga", 0.8333, 0.5, 0.443], ["Ga", 0.0, 0.8333, 0.443], ["Ga", 1.0, 0.3333, 0.443], ["N", 0.0, 0.5, 0.429], ["N", 0.1667, 0.8333, 0.429], ["N", 0.0, 0.0, 0.429], ["N", 0.1667, 0.3333, 0.429], ["N", 0.3333, 0.6667, 0.429], ["N", 0.3333, 0.1667, 0.429], ["N", 0.5, 0.5, 0.429], ["N", 0.6667, 0.8333, 0.429], ["N", 0.5, 0.0, 0.429], ["N", 0.6667, 0.3333, 0.429], ["N", 0.8333, 0.6667, 0.429], ["N", 0.8333, 0.1667, 0.429], ["Ga", 0.0, 0.5, 0.3862], ["Ga", 0.1667, 0.8333, 0.3862], ["Ga", 0.0, 0.0, 0.3862], ["Ga", 0.1667, 0.3333, 0.3862], ["Ga", 0.3333, 0.6667, 0.3862], ["Ga", 0.3333, 0.1667, 0.3862], ["Ga", 0.5, 0.5, 0.3862], ["Ga", 0.6667, 0.8333, 0.3862], ["Ga", 0.5, 0.0, 0.3862], ["Ga", 0.6667, 0.3333, 0.3862], ["Ga", 0.8333, 0.6667, 0.3862], ["Ga", 0.8333, 0.1667, 0.3862], ["N", 0.1667, 0.6667, 0.3722], ["N", 0.3333, 1.0, 0.3722], ["N", 0.1667, 0.1667, 0.3722], ["N", 0.3333, 0.5, 0.3722], ["N", 0.5, 0.8333, 0.3722], ["N", 0.5, 0.3333, 0.3722], ["N", 0.6667, 0.6667, 0.3722], ["N", 0.8333, 1.0, 0.3722], ["N", 0.6667, 0.1667, 0.3722], ["N", 0.8333, 0.5, 0.3722], ["N", 0.0, 0.8333, 0.3722], ["N", 1.0, 0.3333, 0.3722], ["H", 0.3333, 1.0, 0.3499], ["H", 0.1667, 0.1667, 0.3499], ["H", 0.3333, 0.5, 0.3499], ["H", 0.5, 0.8333, 0.3499], ["H", 0.6667, 0.6667, 0.3499], ["H", 0.6667, 0.1667, 0.3499], ["H", 0.8333, 0.5, 0.3499], ["H", 0.0, 0.8333, 0.3499], ["H", 1.0, 0.3333, 0.3499], ["Ga", 0.008, 0.5038, 0.9993], ["Ga", 0.1641, 0.8338, 0.9977], ["Ga", 0.9989, 0.9997, 0.9958], ["Ga", 0.1706, 0.334, 0.0013], ["Ga", 0.3352, 0.6684, 0.0029], ["Ga", 0.3398, 0.1697, 0.9987], ["Ga", 0.4986, 0.4951, 0.003], ["Ga", 0.6665, 0.8267, 0.0019], ["Ga", 0.5084, 0.0061, 0.9998], ["Ga", 0.6748, 0.3375, 0.9969], ["Ga", 0.8278, 0.6623, 0.9973], ["Ga", 0.8433, 0.1716, 0.0007], ["N", 0.1683, 0.6722, 0.0144], ["N", 0.336, 0.0003, 0.0121], ["N", 0.1686, 0.164, 0.0126], ["N", 0.3337, 0.5004, 0.0156], ["N", 0.5039, 0.8374, 0.0144], ["N", 0.5065, 0.3306, 0.0142], ["N", 0.6665, 0.662, 0.0151], ["N", 0.8351, 0.9986, 0.0134], ["N", 0.6744, 0.1713, 0.0132], ["N", 0.8392, 0.5022, 0.0127], ["N", 0.9968, 0.8327, 0.0114], ["N", 0.0063, 0.3376, 0.0145], ["Ga", 0.1658, 0.6676, 0.0567], ["Ga", 0.3333, 0.9997, 0.0558], ["Ga", 0.1664, 0.1653, 0.0559], ["Ga", 0.333, 0.4998, 0.0577], ["Ga", 0.5008, 0.8345, 0.057], ["Ga", 0.5013, 0.3321, 0.0566], ["Ga", 0.6675, 0.666, 0.0572], ["Ga", 0.8345, 1.0, 0.0563], ["Ga", 0.6679, 0.1681, 0.0562], ["Ga", 0.8338, 0.5004, 0.0556], ["Ga", 0.9991, 0.8332, 0.0551], ["Ga", 0.0009, 0.3345, 0.0569], ["N", 0.0, 0.5, 0.0708], ["N", 0.1667, 0.8333, 0.0708], ["N", 0.0, 0.0, 0.0708], ["N", 0.1667, 0.3333, 0.0708], ["N", 0.3333, 0.6667, 0.0708], ["N", 0.3333, 0.1667, 0.0708], ["N", 0.5, 0.5, 0.0708], ["N", 0.6667, 0.8333, 0.0708], ["N", 0.5, 0.0, 0.0708], ["N", 0.6667, 0.3333, 0.0708], ["N", 0.8333, 0.6667, 0.0708], ["N", 0.8333, 0.1667, 0.0708], ["Ga", 0.0, 0.5, 0.1135], ["Ga", 0.1667, 0.8333, 0.1135], ["Ga", 0.0, 0.0, 0.1135], ["Ga", 0.1667, 0.3333, 0.1135], ["Ga", 0.3333, 0.6667, 0.1135], ["Ga", 0.3333, 0.1667, 0.1135], ["Ga", 0.5, 0.5, 0.1135], ["Ga", 0.6667, 0.8333, 0.1135], ["Ga", 0.5, 0.0, 0.1135], ["Ga", 0.6667, 0.3333, 0.1135], ["Ga", 0.8333, 0.6667, 0.1135], ["Ga", 0.8333, 0.1667, 0.1135], ["N", 0.1667, 0.6667, 0.1275], ["N", 0.3333, 1.0, 0.1275], ["N", 0.1667, 0.1667, 0.1275], ["N", 0.3333, 0.5, 0.1275], ["N", 0.5, 0.8333, 0.1275], ["N", 0.5, 0.3333, 0.1275], ["N", 0.6667, 0.6667, 0.1275], ["N", 0.8333, 1.0, 0.1275], ["N", 0.6667, 0.1667, 0.1275], ["N", 0.8333, 0.5, 0.1275], ["N", 0.0, 0.8333, 0.1275], ["N", 1.0, 0.3333, 0.1275], ["Ga", 0.1667, 0.6667, 0.1703], ["Ga", 0.3333, 1.0, 0.1703], ["Ga", 0.1667, 0.1667, 0.1703], ["Ga", 0.3333, 0.5, 0.1703], ["Ga", 0.5, 0.8333, 0.1703], ["Ga", 0.5, 0.3333, 0.1703], ["Ga", 0.6667, 0.6667, 0.1703], ["Ga", 0.8333, 1.0, 0.1703], ["Ga", 0.6667, 0.1667, 0.1703], ["Ga", 0.8333, 0.5, 0.1703], ["Ga", 0.0, 0.8333, 0.1703], ["Ga", 1.0, 0.3333, 0.1703], ["N", 0.0, 0.5, 0.1843], ["N", 0.1667, 0.8333, 0.1843], ["N", 0.0, 0.0, 0.1843], ["N", 0.1667, 0.3333, 0.1843], ["N", 0.3333, 0.6667, 0.1843], ["N", 0.3333, 0.1667, 0.1843], ["N", 0.5, 0.5, 0.1843], ["N", 0.6667, 0.8333, 0.1843], ["N", 0.5, 0.0, 0.1843], ["N", 0.6667, 0.3333, 0.1843], ["N", 0.8333, 0.6667, 0.1843], ["N", 0.8333, 0.1667, 0.1843], ["Ga", 0.0, 0.5, 0.2271], ["Ga", 0.1667, 0.8333, 0.2271], ["Ga", 0.0, 0.0, 0.2271], ["Ga", 0.1667, 0.3333, 0.2271], ["Ga", 0.3333, 0.6667, 0.2271], ["Ga", 0.3333, 0.1667, 0.2271], ["Ga", 0.5, 0.5, 0.2271], ["Ga", 0.6667, 0.8333, 0.2271], ["Ga", 0.5, 0.0, 0.2271], ["Ga", 0.6667, 0.3333, 0.2271], ["Ga", 0.8333, 0.6667, 0.2271], ["Ga", 0.8333, 0.1667, 0.2271], ["N", 0.1667, 0.6667, 0.2411], ["N", 0.3333, 1.0, 0.2411], ["N", 0.1667, 0.1667, 0.2411], ["N", 0.3333, 0.5, 0.2411], ["N", 0.5, 0.8333, 0.2411], ["N", 0.5, 0.3333, 0.2411], ["N", 0.6667, 0.6667, 0.2411], ["N", 0.8333, 1.0, 0.2411], ["N", 0.6667, 0.1667, 0.2411], ["N", 0.8333, 0.5, 0.2411], ["N", 0.0, 0.8333, 0.2411], ["N", 1.0, 0.3333, 0.2411], ["H", 0.3333, 1.0, 0.2634], ["H", 0.1667, 0.1667, 0.2634], ["H", 0.3333, 0.5, 0.2634], ["H", 0.5, 0.8333, 0.2634], ["H", 0.6667, 0.6667, 0.2634], ["H", 0.6667, 0.1667, 0.2634], ["H", 0.8333, 0.5, 0.2634], ["H", 0.0, 0.8333, 0.2634], ["H", 1.0, 0.3333, 0.2634], ["O", 0.1585, 0.4234, 0.7166], ["Ti", 0.821, 0.9744, 0.6715], ["O", 0.5824, 0.4573, 0.7588], ["O", 0.6556, 0.8025, 0.9618], ["O", 0.0971, 0.334, 0.8311], ["O", 0.3366, 0.8222, 0.8626], ["O", 0.2293, 0.6593, 0.9116], ["O", 0.5247, 0.588, 0.7074], ["O", 0.2808, 0.2645, 0.7126], ["O", 0.1663, 0.845, 0.9566], ["O", 0.7717, 0.2744, 0.7034], ["O", 0.1641, 0.9123, 0.8693], ["O", 0.5708, 0.8624, 0.8346], ["Er", 0.699, 0.9855, 0.9409], ["O", 0.8803, 0.7817, 0.7594], ["Ti", 0.3304, 0.3231, 0.9383], ["O", 0.3976, 0.376, 0.8176], ["O", 0.8288, 0.1429, 0.6543], ["Er", 0.7168, 0.3524, 0.7479], ["O", 0.3305, 0.6801, 0.6563], ["O", 0.3526, 0.5138, 0.92], ["Ti", 0.2, 0.5223, 0.9375], ["O", 0.0604, 0.3588, 0.9141], ["O", 0.5129, 0.0344, 0.6598], ["Ti", 0.4821, 0.4192, 0.8704], ["Ti", 0.3993, 0.8573, 0.8213], ["Er", 0.9771, 0.3074, 0.6847], ["O", 0.6976, 0.343, 0.9568], ["O", 0.8409, 0.6544, 0.6532], ["O", 0.4678, 0.4699, 0.9638], ["O", 0.5588, 0.3151, 0.7051], ["Er", 0.6062, 0.6233, 0.9344], ["Er", 0.6246, 0.2526, 0.8431], ["O", 0.858, 0.6036, 0.7089], ["Er", 0.2782, 0.6534, 0.7661], ["O", 0.6158, 0.7249, 0.7604], ["O", 0.4884, 0.372, 0.9113], ["Ti", 0.9929, 0.6522, 0.6724], ["O", 0.4504, 0.8776, 0.7806], ["Er", 0.6542, 0.5286, 0.682], ["O", 0.8754, 0.1696, 0.9609], ["Ti", 0.3596, 0.024, 0.8712], ["O", 0.0411, 0.9202, 0.7184], ["Er", 0.0986, 0.9357, 0.9216], ["O", 0.4177, 0.2134, 0.8646], ["O", 0.9577, 0.1121, 0.7009], ["Ti", 0.0069, 0.6202, 0.794], ["Er", 0.9619, 0.3543, 0.8735], ["O", 0.3233, 0.1967, 0.7632], ["Ti", 0.7172, 0.6368, 0.7737], ["O", 0.8069, 0.8876, 0.8511], ["Ti", 0.1257, 0.734, 0.8523], ["O", 0.3382, 0.6347, 0.813], ["O", 0.7569, 0.2051, 0.772], ["Ti", 0.1959, 0.3206, 0.7433], ["O", 0.2848, 0.4487, 0.772], ["O", 0.397, 0.7398, 0.7202], ["O", 0.9986, 0.0091, 0.9548], ["O", 0.0336, 0.5118, 0.9589], ["Er", 0.3264, 0.8433, 0.6843], ["O", 0.1986, 0.7653, 0.8139], ["O", 0.3372, 0.0171, 0.9123], ["O", 0.6678, 0.9702, 0.7355], ["Ti", 0.3915, 0.182, 0.7259], ["Er", 0.3957, 0.6658, 0.8823], ["O", 0.1436, 0.805, 0.6532], ["Er", 0.6946, 0.0074, 0.871], ["O", 0.309, 0.1513, 0.6526], ["O", 0.1179, 0.7182, 0.7044], ["O", 0.3242, 0.6708, 0.9631], ["O", 0.6699, 0.3461, 0.6531], ["O", 0.313, 0.0306, 0.7045], ["Er", 0.9318, 0.2314, 0.7989], ["O", 0.6451, 0.4569, 0.8535], ["O", 0.3625, 0.1956, 0.9578], ["Ti", 0.0014, 0.7518, 0.7317], ["O", 0.3451, 0.4718, 0.8602], ["Er", 0.3466, 0.8485, 0.9364], ["O", 0.8603, 0.0913, 0.9053], ["O", 0.5915, 0.6179, 0.8848], ["O", 0.527, 0.1322, 0.7428], ["O", 0.0345, 0.1921, 0.7606], ["Ti", 0.7174, 0.8509, 0.8171], ["Er", 0.1495, 0.0861, 0.6826], ["Ti", 0.5776, 0.7583, 0.7235], ["O", 0.5327, 0.0187, 0.9581], ["O", 0.4493, 0.0357, 0.8301], ["Er", 0.7974, 0.6807, 0.8626], ["O", 0.1558, 0.3374, 0.6564], ["Er", 0.8771, 0.5266, 0.9319], ["O", 0.7973, 0.3774, 0.8961], ["Ti", 0.2779, 0.4522, 0.8216], ["O", 0.991, 0.4994, 0.6563], ["O", 0.0404, 0.4813, 0.7888], ["Ti", 0.6186, 0.2133, 0.6799], ["Ti", 0.0139, 0.1889, 0.9323], ["O", 0.1781, 0.3364, 0.9602], ["O", 0.6696, 0.8491, 0.6518], ["O", 0.5684, 0.1025, 0.8832], ["Ti", 0.4597, 0.3272, 0.7863], ["O", 0.8145, 0.9938, 0.7922], ["O", 0.9686, 0.9784, 0.6519], ["Ti", 0.5999, 0.0379, 0.7616], ["O", 0.1708, 0.1794, 0.9167], ["O", 0.4902, 0.4992, 0.6529], ["Er", 0.3335, 0.5116, 0.6806], ["O", 0.8322, 0.5412, 0.7758], ["O", 0.9516, 0.6646, 0.8321], ["Er", 0.5535, 0.217, 0.9235], ["O", 0.7543, 0.8451, 0.7043], ["O", 0.555, 0.8544, 0.9064], ["O", 0.9225, 0.7217, 0.9023], ["O", 0.0947, 0.5665, 0.8626], ["O", 0.5836, 0.2806, 0.7974], ["O", 0.7876, 0.6312, 0.9577], ["Er", 0.8875, 0.9797, 0.742], ["O", 0.8001, 0.2026, 0.8423], ["O", 0.7037, 0.6761, 0.8121], ["O", 0.1088, 0.7215, 0.761]]}, "definitions": "The barrier for holes is the channel's valence edge less the insulator's, and that for electrons is the insulator's conduction edge less the channel's. By our own rule, the glass's valence edge passes over one filled level for every 20 anions, which in oxides usually puts it 0.2 to 0.7 eV under the highest, and with nitrogen can put it further. Its conduction edge passes over up to as many empty levels that are spread over fewer than ten atoms.", "run_times": ["r²SCAN and HSE06 on the channel's crystal in our DFT code (4 atoms): 11 s on 16 vCPUs (Intel Xeon).", "melt, quench and vibrations of the glass with PET-MAD, 6 runs (99 atoms): 1,523 to 1,860 s each on 4 vCPUs (AMD EPYC).", "r²SCAN relaxation of the glass in our DFT code, 6 runs (99 atoms): 269 to 565 s each on 16 vCPUs (Intel Xeon).", "levels of the glass in our DFT code, once with HSE06 and twice with dielectric-dependent PBE0, 6 runs (99 atoms): 310 to 851 s each on 16 vCPUs (Intel Xeon).", "melt and quench of the insulator on the channel with PET-MAD, 10 runs (287 atoms): 720 to 1,606 s each on 16 vCPUs (AMD EPYC, Intel Xeon).", "r²SCAN relaxation of the stack in our DFT code, 10 runs (377 atoms): 509 to 1,516 s each on 16 vCPUs (AMD EPYC, Intel Xeon)."]}